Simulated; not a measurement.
{"formula": "Ni12PtSb3", "space_group": "P4/mmm", "property": "magnetic ground state among collinear orders", "method": {"name": "r²SCAN", "program": "dft", "known_error": "On metals of V to Ni other than oxides and halides in our tests, it told rightly whether a magnet has a net moment or is an antiferromagnet in 82 of 96, made strong magnets' net moments 14% too large on average, and gave moments to 13 of 22 that have no magnetic order. Its competing phases and elements may have used any of our builds. Put on one zero, their energies agreed within 0.13 meV per atom in nine of ten, but about one magnetic run in fifty ended in another state."}, "notes": ["The moments are spins alone, and a site's is that within a sphere whose radius is about 0.4 of its atom's shortest bond.", "A label such as Ni1 counts that element's sites, in the structure's order.", "The values with spin–orbit coupling rest on a further run, with no atom moved and the spins started along c. All the others leave it out.", "Moments that are too large can reverse the polarisation's sign, as they do in iron.", "In our tests r²SCAN made most magnetic metals' net moments too large, a few by over half. A weak moment can be several times too large, and even a large one may not be real."], "caution": "Some of these results are doubtful; see the notes after them.", "structure": {"cell": {"a": 3.674, "c": 14.695}, "sites": [["Ni", "1a", 0, 0, 0], ["Ni", "1b", 0, 0, 0.5], ["Ni", "2g", 0, 0, 0.2519], ["Ni", "4i", 0, 0.5, 0.1214], ["Ni", "4i", 0, 0.5, 0.3745], ["Pt", "1c", 0.5, 0.5, 0], ["Sb", "1d", 0.5, 0.5, 0.5], ["Sb", "2h", 0.5, 0.5, 0.2448]], "relaxed_in": "r²SCAN", "starting_structure": "a calculated one from the Alexandria database"}, "values": {"magnetic_order": "ferromagnetic", "kind_of_order_is_decided_in_this_method": false, "net_moment_μB_per_formula_unit": 2.0, "magnetisation_T": 0.12, "site_moments_μB": {"Ni1": 0.74, "Ni3": -0.05, "Ni4": 0.44, "Ni5": -0.11, "Pt": 0.25}, "spin_polarisation_at_fermi_level_percent": -58, "with_spin_orbit": {"sizes_of_spin_moments_μB": {"Ni": {"from": 0.01, "to": 0.73}, "Pt": 0.25}, "net_spin_moment_μB_per_formula_unit": 2.02}, "without_it_on_the_same_k_points": {"sizes_of_spin_moments_μB": {"Ni": {"from": 0.01, "to": 0.77}, "Pt": 0.25}, "net_spin_moment_μB_per_formula_unit": 2.07}, "list_of_orders": [{"order": "spins opposed in none of the Ni1–Ni4 pairs at 2.56 Å, none of the Ni1–Ni1 pairs at 3.67 Å and all of the Ni4–Ni4 pairs at 11.13 Å", "energy_meV_per_magnetic_atom": 0.0}, {"order": "parallel spins", "energy_meV_per_magnetic_atom": 0}, {"order": "spins opposed in half of the Ni1–Ni1 pairs at 3.67 Å (0.8 μB on only 1/5 of the Ni and no moment on Pt)", "energy_meV_per_magnetic_atom": 7.9}]}, "ground_state": {"method": "r²SCAN", "program": "dft", "energy_above_hull_meV_per_atom": 55}, "notes_on_the_results": {"notes": ["By their coarse meshes of k-points, the list's energies can be several meV off.", "The polarisation is averaged over about 0.1 eV, and is negative since it favours the minority spin.", "The magnetic order is undecided, since the lowest states are too close to rank with confidence. One of them has opposed spins and no net moment, and the values are for another.", "No state is clearly lower than this one, of those found from 16 collinear starts. The list's distances and energies, per magnetic atom, are from rougher runs with fewer k-points, on the structure relaxed from parallel spins. With the two compared states relaxed and with the full k-points, the best other state lies 0.1 meV per magnetic atom lower. That is so slight that parallel spins are shown by convention. The list leaves out further states, from +15.1 up. The atoms that count as magnetic here are 5/12 of the Ni."]}}